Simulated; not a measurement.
{"formula": "MnTiN2", "space_group": "Pnma", "property": "band gap", "method": {"name": "HSE06, without phonons or spin–orbit coupling", "program": "dft", "known_error": "In our tests HSE06 left no gap in two magnets that are measured to have one of about 1 eV or more."}, "notes": ["The calculation keeps the crystal's symmetry, so it could miss a gap that needs orbitals or charges to order, or atoms to pair.", "The remaining notes are on the crystal's structure and ground state.", "r²SCAN can give a metal moments that are too large, or that the real one lacks, and can choose the wrong order."], "structure": {"cell": {"a": 6.083, "b": 4.183, "c": 6.972}, "sites": [["Mn", "4c", 0.0829, 0.25, 0.1244], ["Ti", "4c", 0.0853, 0.25, 0.6259], ["N", "4c", 0.4122, 0.25, 0.6343], ["N", "4c", 0.4207, 0.25, 0.1171]], "relaxed_in": "r²SCAN", "starting_structure": "a calculated one from the Alexandria database"}, "values": {"band_gap_eV": 0.0}, "ground_state": {"method": "r²SCAN", "program": "dft", "energy_above_hull_meV_per_atom": 1, "band_gap_eV": 0.0, "magnetic_order": "antiferromagnetic"}, "run_times": {"this_property": ["HSE06 single point with band energies, 2 runs (16 atoms, 108 k-points, bands at 8 k-points, spin-polarised): 3.7 to 3.9 min each on 16 vCPUs (Intel Xeon).", "PBEsol+U single point, 2 runs (16 atoms, 16 k-points, spin-polarised): 13 to 14 s each on 4 vCPUs (Intel Xeon).", "PBEsol+U search for the lowest filling of the orbitals (16 atoms, 16 k-points, spin-polarised, light settings): 16 s on 4 vCPUs (Intel Xeon).", "Together these used 2.1 vCPU-hours."]}}